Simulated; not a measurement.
{"formula": "YHfNi2Al4", "space_group": "Amm2", "property": "relaxed structure and formation energy", "method": {"name": "r²SCAN", "program": "dft", "known_error": "On alloys and other crystals with few anions or none in our tests, it missed measured formation enthalpies by 0.05 eV per atom and volumes by 1.5% on average. Its competing phases and elements may have used any of our builds. Put on one zero, their energies agreed within 0.13 meV per atom in nine of ten, but about one magnetic run in fifty ended in another state."}, "notes": ["A learned potential took the relaxation's first steps, and DFT finished it. No distortion of lower symmetry was looked for, except any that an order of spins or orbitals brings, so the crystal may be unstable against one.", "The values with spin–orbit coupling rest on a further run, with no atom moved. All the others leave it out.", "The hull is built from a list of measured and predicted phases of these elements, in the same method. Most of those were relaxed by a learned potential and then loosely by DFT, which in a few left the potential's cell as it was.", "In our tests the cohesive energies of 22 transition metals missed by 0.4 eV per atom on average, and a compound carries its elements' errors in proportion.", "The states at the Fermi level are averaged over about 0.1 eV.", "A label such as Ni1 counts that element's sites, in the structure's order.", "Our list of phases has no other structure of this formula, so none was compared."], "values": {"formation_energy_eV_per_atom": -0.637, "energy_above_hull_meV_per_atom": 29, "cohesive_energy_eV_per_atom": 4.91, "band_gap_eV": 0.0, "states_at_fermi_level_per_eV_per_atom": 0.26, "unenhanced_sommerfeld_coefficient_mJ_per_K2_per_mol_of_atoms": 0.61, "density_g_per_cm3": 6.26, "volume_Å3_per_atom": 16.34, "magnetic_order": "none", "formation_energy_with_spin_orbit_eV_per_atom": -0.637, "band_gap_with_spin_orbit_eV": 0.0, "states_at_fermi_level_with_spin_orbit_per_eV_per_atom": 0.26, "dimensions_of_bonding": 3, "is_polar": true, "nearest_neighbours_Å": {"Ni–Al": 2.42, "Hf–Ni": 2.64, "Y–Ni": 2.71}, "neighbours": {"Y": "3 Ni (1 at 2.71 and 2 at 2.95 Å), 10 Al (4 at 2.99, 2 at 3.10 and 4 at 3.20 Å) and 2 Hf at 3.56 Å", "Hf": "3 Ni (1 at 2.64 and 2 at 3.00 Å), 10 Al (4 at 2.92, 2 at 3.04 and 4 at 3.18 Å) and 2 Y at 3.56 Å", "Ni1": "6 Al (2 at 2.44 and 4 at 2.53 Å) and 3 Y (1 at 2.71 and 2 at 2.95 Å)", "Ni2": "6 Al (2 at 2.42 and 4 at 2.46 Å) and 3 Hf (1 at 2.64 and 2 at 3.00 Å)", "Al1": "3 Ni (1 at 2.42 and 2 at 2.53 Å), 4 Al (1 at 2.72, 2 at 2.92 and 1 at 2.95 Å), 2 Hf at 2.92 Å and 3 Y (1 at 3.10 and 2 at 3.20 Å)", "Al2": "3 Ni (1 at 2.44 and 2 at 2.46 Å), 4 Al (1 at 2.56, 2 at 2.92 and 1 at 2.95 Å), 2 Y at 2.99 Å and 3 Hf (1 at 3.04 and 2 at 3.18 Å)"}, "shortest_distances_of_other_pairs_Å": {"Ni–Ni": 3.97}, "lowest_mixture_of_other_formulas": [{"formula": "YNiAl2", "space_group": "Cmcm", "share_of_atoms": 0.45, "formation_energy_eV_per_atom": -0.681, "structure_is_from": "the Materials Project"}, {"formula": "Hf6Ni7Al16", "space_group": "Fm-3m", "share_of_atoms": 0.362, "formation_energy_eV_per_atom": -0.652, "structure_is_by_analogy": true}, {"formula": "HfNiAl", "space_group": "P-62m", "share_of_atoms": 0.15, "formation_energy_eV_per_atom": -0.674, "structure_is_from": "the Materials Project"}, {"formula": "YAl2", "space_group": "Fd-3m", "share_of_atoms": 0.037, "formation_energy_eV_per_atom": -0.581, "structure_is_from": "the Materials Project"}], "energy_above_that_mixture_meV_per_atom": 29}, "structure": {"cell": {"a": 6.629, "b": 4.064, "c": 9.706}, "sites": [["Y", "2a", 0, 0, 0], ["Hf", "2b", 0.5, 0, 0.1326], ["Ni", "2a", 0, 0, 0.2791], ["Ni", "2b", 0.5, 0, 0.8601], ["Al", "4c", 0.2054, 0, 0.7128], ["Al", "4c", 0.3069, 0, 0.417]], "relaxed_in": "r²SCAN", "before_relaxation": {"source": "a calculated one from the Open Quantum Materials Database", "space_group": "Amm2", "cell": {"a": 6.666, "b": 4.073, "c": 9.724}, "sites": [["Y", "2a", 0, 0, 0], ["Hf", "2b", 0.5, 0, 0.1319], ["Ni", "2a", 0, 0, 0.2799], ["Ni", "2b", 0.5, 0, 0.8576], ["Al", "4c", 0.2049, 0, 0.7112], ["Al", "4c", 0.3072, 0, 0.418]]}}, "notes_on_the_results": {"notes": ["The formation energy is relative to hcp Y (ferromagnetic in r²SCAN, unlike the real metal; the moments lower that metal by about 40 meV per Y atom), hcp Hf, ferromagnetic fcc Ni and fcc Al.", "No lower state came from starting with parallel or opposed spins."]}, "run_times": {"relaxation_and_ground_state": ["The learned potential PET-OMat, first guess at the structure, which DFT may not use (8 atoms): 10 s on 4 vCPUs (AMD EPYC).", "r²SCAN single point, 9 runs (8 atoms): from 13 s (72 k-points, spin-polarised) to 34 s (750 k-points) on 4 vCPUs (AMD EPYC), summing to 3.1 min.", "r²SCAN single point, 4 runs (16 atoms, spin-polarised, light settings): from 14 s (120 k-points) to 24 s (150 k-points) on 16 vCPUs (AMD EPYC), summing to 77 s.", "r²SCAN relaxation (8 atoms, 288 k-points, 6 steps): 12 s on 16 vCPUs (AMD EPYC).", "r²SCAN single point with band energies (8 atoms, 320 k-points, bands at 295 k-points): 15 s on 16 vCPUs (AMD EPYC).", "r²SCAN single point with density of states (8 atoms, 162 k-points, 1,296-point k-mesh for the density of states): 20 s on 4 vCPUs (AMD EPYC).", "r²SCAN+SOC single point with density of states (8 atoms, 162 k-points, 1,296-point k-mesh for the density of states): 31 s on 16 vCPUs (AMD EPYC).", "Together these used 51 vCPU-minutes."]}}